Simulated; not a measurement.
{"material": "amorphous Al₆₇Hf₃₃ oxide", "family": "amorphous high-κ oxides", "design": {"base": "Al", "second": "Hf", "second_percent": 33, "third": null, "third_percent": 0, "fourth": null, "fourth_percent": 0, "nitrogen": 0}, "nominal_atomic_percent": {"Al": 25.14, "Hf": 12.38, "O": 62.48}, "method": "One cell of this glass, which learned potentials quenched from the melt and DFT then relaxed. One cell's values scatter about the glass's. Springs kept the hot anions from pairing. So fast a quench leaves more disorder than a real glass has, and the composition may really crystallise or unmix. VASP then calculated the cells in r²SCAN+rVV10 at one k-point, without spin. A cell counts as relaxed if no force is over 0.15 eV/Å. A learned potential proposes how the ions follow a strain or a field, and directions in which it slides are pinned. That can leave one cell's modulus a fifth too high. The moduli are Voigt's averages, an upper bound. Neighbours are counted within 1.32 times the cation's usual distance to its three nearest anions, and their means are over the cations. The mean bond length averages each kind of bond's median. The formation energy is from the elements' crystals and molecules, whose runs had their own cutoff and k-meshes, with no correction. The electrons' responses are plain r²SCAN's. The spectrum is of independent electrons on a finer mesh, with the empty bands raised by HSE06's shift. Tauc's line is fitted where α is 30,000 to 200,000 per cm, and no gap is given where it ends well below the cells' lowest transitions. The index is at 633 nm, from ε∞ in a finite field, with that spectrum's dispersion.", "check_against_measurements": {"summary": "Against measurements on dense films and bulk glasses of oxides and oxynitrides, this method's mean error, and its root-mean-square error in a change, were: density 1% low and 5% (45 cases); Young's modulus 18% low and 21% (29 cases); index 1% high and 3% (34 cases); dielectric constant κ 3% low and 37% (76 cases); Tauc gap 13% low and 23% (31 cases, and 1 with no value). Over amorphous materials of all sorts, they were 1% high and 2% for 50 bond lengths, and 1% high and 13% for 53 coordination numbers. No formation energy or thermal conductivity was compared.", "properties": {"density": {"bar": "met", "least_change_taken_as_resolved": "12%"}, "Young's modulus": {"bar": "missed, with an error in a change of 21% (23% among films), against a bar of 11% and 64% for predicting no change", "least_change_taken_as_resolved": "26%"}, "refractive index": {"bar": "missed, with an error in a change of 4.1% among films, against a bar of 3.5% and 19% for predicting no change", "least_change_taken_as_resolved": "7%"}, "dielectric constant κ": {"bar": "missed, with an error in a change of 37% (45% among films), against a bar of 15% and 90% for predicting no change", "least_change_taken_as_resolved": "57%"}, "Tauc gap": {"bar": "missed, with an error in a change of 23%, against a bar of 9% and 39% for predicting no change", "least_change_taken_as_resolved": "26%"}, "mean bond length": {"bar": "missed, with an error in a change of 2.7% among films, against a bar of 2% and 22% for predicting no change", "least_change_taken_as_resolved": "4%"}, "mean coordination number": {"bar": "missed, with an error in a change of 13% (15% among films), against a bar of 10% and 69% for predicting no change", "least_change_taken_as_resolved": "17%"}}}, "atoms_in_the_cell": {"Al": 24, "Hf": 12, "O": 60}, "density_g_per_cm3": 5.534, "youngs_modulus_gpa": 158.162, "mean_coordination": 5.028, "mean_bond_length_angstrom": 1.922, "formation_energy_ev_per_atom": -3.402, "bulk_modulus_gpa": 125.785, "shear_modulus_gpa": 61.282, "failures": [], "structure_from_the_learned_potential": {"cubic_cell_side_angstrom": 10.415, "positions_angstrom": {"Al": [[5.603, 1.525, 9.971], [3.108, 2.178, 7.803], [1.626, 0.494, 5.477], [2.337, 0.883, 2.625], [5.261, 5.867, 2.596], [4.64, 6.197, 6.408], [2.953, 5.091, 8.837], [6.358, 8.524, 2.761], [9.916, 9.071, 6.378], [1.286, 4.199, 6.326], [2.281, 5.672, 4.334], [2.618, 0.763, 10.024], [8.877, 2.75, 5.579], [7.261, 7.897, 5.45], [1.263, 8.748, 3.605], [2.365, 8.163, 6.597], [0.352, 7.272, 8.861], [5.26, 1.159, 2.821], [9.329, 7.523, 1.539], [6.453, 3.662, 1.418], [10.074, 6.685, 4.522], [3.785, 8.8, 1.572], [9.036, 2.027, 0.387], [3.178, 7.989, 9.554]], "Hf": [[9.55, 0.534, 2.843], [6.172, 3.995, 7.768], [7.268, 5.044, 4.646], [5.606, 8.942, 8.113], [9.905, 4.247, 2.386], [4.239, 2.851, 5.109], [8.159, 9.557, 10.207], [6.487, 6.737, 10.369], [9.031, 4.923, 9.699], [7.134, 0.418, 5.664], [2.195, 5.588, 1.439], [10.15, 1.611, 7.98]], "O": [[6.336, 6.821, 3.807], [9.921, 8.146, 10.218], [8.878, 3.888, 4.14], [1.68, 1.219, 8.563], [7.665, 8.434, 1.485], [0.679, 8.237, 7.406], [2.016, 1.374, 1.052], [8.162, 9.116, 6.512], [8.318, 1.541, 6.911], [10.222, 8.44, 4.794], [7.625, 3.89, 6.331], [5.667, 5.157, 0.924], [0.03, 2.988, 6.39], [5.202, 9.888, 2.338], [5.674, 2.056, 1.317], [10.199, 9.05, 2.366], [8.336, 6.247, 0.64], [6.196, 4.257, 3.096], [1.012, 0.775, 3.823], [1.31, 4.479, 3.006], [6.531, 2.808, 9.285], [3.104, 6.735, 5.785], [2.742, 7.438, 0.869], [7.131, 5.372, 8.944], [2.188, 3.833, 7.84], [5.632, 10.404, 6.81], [3.667, 1.759, 3.379], [0.256, 5.193, 0.699], [3.059, 4.586, 0.057], [9.378, 6.282, 2.918], [0.206, 0.26, 6.478], [4.716, 2.728, 7.06], [2.597, 9.523, 2.662], [3.608, 5.574, 3.032], [9.967, 5.849, 8.331], [3.984, 1.651, 9.313], [2.711, 4.123, 5.217], [7.044, 9.239, 4.258], [10.093, 2.218, 1.873], [5.199, 7.536, 1.737], [2.796, 1.623, 6.081], [6.303, 10.356, 9.632], [1.433, 7.01, 3.458], [9.357, 0.581, 9.52], [5.937, 1.635, 4.423], [3.362, 9.605, 10.362], [9.659, 3.018, 9.397], [5.394, 4.802, 5.582], [3.475, 8.718, 7.842], [0.707, 5.615, 5.473], [2.193, 9.271, 5.245], [4.873, 7.535, 9.484], [8.421, 6.568, 5.379], [8.202, 0.657, 1.308], [4.498, 5.33, 7.964], [7.318, 8.154, 9.037], [2.084, 6.689, 8.903], [8.684, 1.277, 4.442], [8.171, 3.559, 1.011], [5.873, 7.491, 6.544]]}}, "structure_relaxed_by_dft": {"cubic_cell_side_angstrom": 10.401, "positions_angstrom": {"Al": [[5.599, 1.521, 9.963], [3.112, 2.173, 7.787], [1.624, 0.49, 5.472], [2.32, 0.891, 2.613], [5.259, 5.862, 2.586], [4.638, 6.19, 6.406], [2.956, 5.082, 8.836], [6.35, 8.513, 2.755], [9.893, 9.062, 6.358], [1.274, 4.215, 6.34], [2.275, 5.667, 4.337], [2.615, 0.761, 10.001], [8.864, 2.746, 5.578], [7.238, 7.887, 5.437], [1.258, 8.739, 3.587], [2.357, 8.153, 6.584], [0.351, 7.243, 8.829], [5.251, 1.163, 2.823], [9.322, 7.496, 1.531], [6.448, 3.657, 1.402], [10.056, 6.687, 4.517], [3.788, 8.796, 1.571], [9.039, 2.009, 0.395], [3.169, 7.984, 9.542]], "Hf": [[9.528, 0.514, 2.851], [6.168, 3.986, 7.761], [7.267, 5.042, 4.636], [5.59, 8.94, 8.109], [9.891, 4.23, 2.391], [4.23, 2.856, 5.1], [8.15, 9.538, 10.199], [6.478, 6.721, 10.337], [9.029, 4.909, 9.692], [7.115, 0.424, 5.669], [2.185, 5.591, 1.452], [10.143, 1.615, 7.977]], "O": [[6.338, 6.825, 3.797], [9.903, 8.108, 10.181], [8.878, 3.886, 4.144], [1.688, 1.202, 8.534], [7.656, 8.417, 1.482], [0.67, 8.214, 7.377], [1.985, 1.362, 1.036], [8.14, 9.11, 6.499], [8.306, 1.539, 6.916], [10.193, 8.447, 4.767], [7.603, 3.873, 6.311], [5.657, 5.146, 0.914], [0.028, 2.992, 6.391], [5.197, 9.88, 2.337], [5.665, 2.053, 1.318], [10.19, 9.024, 2.334], [8.315, 6.223, 0.649], [6.198, 4.257, 3.083], [1.0, 0.761, 3.817], [1.308, 4.463, 3.011], [6.532, 2.809, 9.287], [3.098, 6.724, 5.788], [2.743, 7.434, 0.867], [7.139, 5.364, 8.921], [2.191, 3.827, 7.839], [5.605, 0.004, 6.806], [3.652, 1.772, 3.358], [0.249, 5.21, 0.711], [3.056, 4.584, 0.072], [9.357, 6.264, 2.92], [0.201, 0.258, 6.471], [4.711, 2.728, 7.051], [2.59, 9.519, 2.65], [3.607, 5.572, 3.042], [9.99, 5.796, 8.302], [3.982, 1.658, 9.305], [2.696, 4.121, 5.222], [7.037, 9.24, 4.248], [10.076, 2.202, 1.894], [5.192, 7.527, 1.735], [2.797, 1.619, 6.065], [6.3, 10.343, 9.624], [1.43, 6.998, 3.446], [9.355, 0.574, 9.513], [5.925, 1.641, 4.418], [3.383, 9.602, 10.345], [9.676, 3.011, 9.408], [5.386, 4.804, 5.567], [3.459, 8.716, 7.832], [0.703, 5.622, 5.469], [2.18, 9.251, 5.228], [4.861, 7.522, 9.468], [8.412, 6.567, 5.378], [8.188, 0.649, 1.31], [4.501, 5.317, 7.961], [7.304, 8.143, 9.017], [2.087, 6.678, 8.886], [8.667, 1.28, 4.443], [8.171, 3.55, 1.009], [5.858, 7.491, 6.535]]}}, "run_times": ["melt and quench on the learned potential PET-MAD-S 1.6 (with VASP's single points, to correct its pressure), 6 runs (96 to 104 atoms): 6,363 to 7,626 s each on 4 vCPUs (AMD EPYC).", "r²SCAN+rVV10 relaxation in VASP, 6 runs (96 to 104 atoms): 245 to 348 s each on 16 vCPUs (AMD EPYC, Intel Xeon).", "r²SCAN response to a field in VASP, 4 runs (96 to 104 atoms): 639 to 1,336 s each on 16 vCPUs (AMD EPYC, Intel Xeon).", "r²SCAN+rVV10 force constants in VASP, 4 runs (96 to 104 atoms): 453 to 756 s each on 16 vCPUs (AMD EPYC, Intel Xeon).", "r²SCAN+rVV10 elastic constants in VASP, 6 runs (96 to 104 atoms): 577 to 1,031 s each on 16 vCPUs (AMD EPYC, Intel Xeon).", "HSE06 levels in VASP, 4 runs (96 to 104 atoms): 126 to 203 s each on 16 vCPUs (AMD EPYC).", "r²SCAN optical spectrum in VASP, 4 runs (96 to 104 atoms): 306 to 598 s each on 16 vCPUs (AMD EPYC, Intel Xeon)."]}